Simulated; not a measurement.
{"formula": "ZnPtF6", "space_group": "P-31c", "property": "relaxed structure and formation energy", "method": {"name": "r²SCAN", "program": "our DFT code", "known_error": "On oxides and halides in our tests, it missed measured formation enthalpies by 0.07 eV per atom and volumes by 1% on average. Its competing phases and elements may have used any of our builds. Put on one zero, their energies agreed within 0.13 meV per atom in nine of ten, but about one magnetic run in fifty ended in another state."}, "notes": ["A learned potential took the relaxation's first steps, and DFT finished it. No distortion of lower symmetry was looked for, except any that an order of spins or orbitals brings, so the crystal may be unstable against one.", "The values with spin–orbit coupling rest on a further run, with no atom moved. All the others leave it out. In our tests on six compounds, our DFT code and VASP differed by 0.01 eV per atom on average in the coupling's effect on the formation energy.", "The hull is built from a list of measured and predicted phases of these elements, in the same method. Most of those were relaxed by a learned potential and then loosely by DFT, which in a few left the potential's cell as it was.", "In our tests the cohesive energies of 22 transition metals missed by 0.4 eV per atom on average, and a compound carries its elements' errors in proportion.", "The formation energy is relative to hcp Zn, fcc Pt and F₂ molecules.", "In our tests on compounds of Rh, Ir, Pd, Pt or Au with oxygen or a halogen, the gap in r²SCAN was typically 30 to 50% narrower than HSE06's, which may itself be too wide.", "With spin–orbit coupling a gap in r²SCAN is usually too narrow, so it needn't be nearer the real one than the gap without."], "values": {"formation_energy_eV_per_atom": -1.952, "energy_above_hull_meV_per_atom": 5, "cohesive_energy_eV_per_atom": 3.5, "band_gap_eV": 2.68, "gap_is_direct": false, "least_direct_gap_eV": 2.69, "density_g_per_cm3": 6.41, "volume_Å3_per_atom": 12.12, "magnetic_order": "none", "formation_energy_with_spin_orbit_eV_per_atom": -1.971, "band_gap_with_spin_orbit_eV": 2.47, "least_direct_gap_with_spin_orbit_eV": 2.57, "dimensions_of_bonding": 3, "is_polar": false, "nearest_neighbours_Å": {"Pt–F": 1.95, "Zn–F": 2.02}, "neighbours": {"Zn": "6 F at 2.02 Å [ZnF₆ octahedron]", "Pt": "6 F at 1.95 Å [PtF₆ octahedron]", "F": "1 Pt at 1.95 Å and 1 Zn at 2.02 Å (Pt–F–Zn 135°)"}, "shortest_distances_of_other_pairs_Å": {"Zn–Pt": 3.67}, "lowest_mixture_of_other_formulas": [{"formula": "PtF4", "space_group": "Fdd2", "share_of_atoms": 0.625, "formation_energy_eV_per_atom": -1.44, "structure_is_from": "the Materials Project"}, {"formula": "ZnF2", "space_group": "P4_2/mnm", "share_of_atoms": 0.375, "formation_energy_eV_per_atom": -2.591, "structure_is_from": "the Materials Project"}], "energy_above_that_mixture_meV_per_atom": -80}, "measured": ["Measured on ZnPtF6 (LiSbF6 type, R-3): density 6.31 g/cm³ (powder).", "Measured on ZnPtF6 (R-3): volume 12.37 Å³/atom (diffraction)."], "structure": {"cell": {"a": 4.908, "c": 9.3}, "sites": [["Zn", "2c", "1/3", "2/3", 0.25], ["Pt", "2b", 0, 0, 0], ["F", "12i", 0.0086, 0.3262, 0.1223]], "relaxed_in": "r²SCAN", "before_relaxation": {"source": "a calculated one from the Alexandria database", "space_group": "P-31c", "cell": {"a": 5.028, "c": 9.432}, "sites": [["Zn", "2c", "1/3", "2/3", 0.25], ["Pt", "2b", 0, 0, 0], ["F", "12i", 0.0113, 0.3252, 0.1221]]}}, "notes_on_the_results": {"notes": ["Through its 6 F, Zn shares corners with 6 Pt. Through its 6 F, Pt shares corners with 6 Zn.", "The crystal lies 5 meV per atom above another structure of this formula, a measured one (COD 1536605) in space group R-3. That structure has a formation energy of −1.957 eV per atom and 12.2 Å³ per atom, and is listed with 8 atoms in its primitive cell. On its own mesh of k-points, that structure's gap is 2.7 eV in r²SCAN.", "No moments survive from a start with parallel spins.", "The band gap is indirect, from a point near k = (0.67, −0.33, 0.07) to M. The least direct gap lies at M. Here k is in the reciprocal axes of the conventional cell."]}, "run_times": {"relaxation_and_ground_state": ["The learned potential PET-MAD, first guess at the structure, which DFT may not use (16 atoms): 12 s on 4 vCPUs (Intel Xeon).", "Our DFT code, r²SCAN single point, 3 runs (16 atoms): from 5 s (48 k-points) to 13 s (256 k-points) on 4 vCPUs (AMD EPYC), summing to 28 s.", "Our DFT code, r²SCAN relaxation (16 atoms, 75 k-points, 6 steps): 17 s on 4 vCPUs (AMD EPYC).", "Our DFT code, r²SCAN single point with band energies, 2 runs (16 atoms, 75 k-points): 10 s (bands at 26 k-points) and 15 s (bands at 55 k-points) on 4 vCPUs (AMD EPYC).", "Our DFT code, r²SCAN+SOC single point with band energies, 2 runs (16 atoms, 48 k-points): 7 s (with a search for the band edges over many further k-points) and 8 s (bands at 10 k-points) on 16 vCPUs (AMD EPYC).", "Together these used 9.5 vCPU-minutes."]}}